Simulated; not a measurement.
{"formula": "Ti3Mn", "space_group": "P4/mmm", "property": "altermagnetism and spin splitting", "method": {"name": "r²SCAN", "program": "dft", "known_error": "Its classing of a given order agreed with a second analysis for all 137 antiferromagnets in our tests, so it is as sure as the calculated order and structure."}, "notes": ["The remaining notes are on the crystal's structure and ground state.", "r²SCAN can give a metal moments that are too large, or that the real one lacks, and can choose the wrong order."], "values": {"is_altermagnet": false, "largest_spin_moment_within_a_sphere_μB": 0.8}, "structure": {"cell": {"a": 3.004, "c": 6.772}, "sites": [["Ti", "1a", 0, 0, 0], ["Ti", "2h", 0.5, 0.5, 0.2907], ["Mn", "1b", 0, 0, 0.5]], "relaxed_in": "r²SCAN", "starting_structure": "a calculated one from the Alexandria database"}, "ground_state": {"method": "r²SCAN", "program": "dft", "energy_above_hull_meV_per_atom": 49, "magnetic_order": "antiferromagnetic"}, "notes_on_the_results": {"notes": ["In the calculated order, spins are opposed in all of the Ti1–Ti1 pairs at 3.00 Å and in none at 4.25 Å. An element's sites are numbered as they come in the structure. The real crystal's pattern can be another.", "It isn't an altermagnet, since a translation takes one spin's atoms to the other's, which makes the two spins' bands the same at every k-point. None of the orders that were searched is one.", "The remaining notes are on the crystal's structure and ground state.", "Another structure of this formula, one from Alexandria in space group Immm, lies 47 meV per atom below the crystal."]}}